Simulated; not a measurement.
{"formula": "CsScTe2", "space_group": "R-3m", "property": "refractive index and optical absorption", "method": {"name": "r²SCAN+rVV10 by independent particles, moved to HSE06's gap, without excitons, local fields, phonons or spin–orbit coupling", "program": "dft", "known_error": "In our tests on 54 crystals with direct gaps over 1.2 eV, it missed the refractive index measured below the gap by 3% on average, while Abbe numbers were about a quarter too high, and absorption near the edge was often only half the measured."}, "notes": ["If p, d or f levels of Te form a band edge, spin–orbit coupling mixes them, which can shrink the spread between polarisations.", "The onsets share the error of HSE06's gap. In our tests on 150 semiconductors to which it gave 1 to 4 eV, HSE06 missed the measured gap by 0.3 eV on average, and was up to about 1 eV too narrow in ionic ones.", "The remaining notes are on the crystal's structure and ground state.", "Without spin–orbit coupling, a narrow gap in r²SCAN+rVV10 of a compound of Sb, Te, Hg or Tl can be too wide as well as too narrow.", "With spin–orbit coupling a gap in r²SCAN+rVV10 is usually too narrow, so it needn't be nearer the real one than the gap without."], "caution": "Some of these results are doubtful; see the notes after them.", "structure": {"cell": {"a": 4.316, "c": 26.364}, "sites": [["Cs", "3a", 0, 0, 0], ["Sc", "3b", 0, 0, 0.5], ["Te", "6c", 0, 0, 0.2274]], "relaxed_in": "r²SCAN+rVV10", "starting_structure": "a calculated one, made by putting other elements into a structure from the Materials Project or the Crystallography Open Database and relaxing it with the learned potential PET-OMat"}, "values": {"refractive_index_at_long_wavelengths": 2.64, "electronic_permittivity": 6.96, "refractive_index_at_589_nm": 3.25, "refractive_index_at_589_nm_by_polarisation": {"across c": 3.44, "along c": 2.83}, "birefringence_at_long_wavelengths": 0.183, "birefringence_at_589_nm": 0.609, "abbe_number": null, "onset_of_direct_absorption_at_1_per_μm_eV": 2.17, "onset_above_band_gap_eV": 0.63, "onset_of_direct_absorption_at_10_per_μm_eV": 2.29, "direct_absorption_at_589_nm_per_μm": 0, "efficiency_of_an_ideal_solar_cell_0.5_μm_thick_by_direct_absorption_percent": 12.6}, "ground_state": {"method": "r²SCAN+rVV10", "program": "dft", "energy_above_hull_meV_per_atom": 0, "magnetic_order": "none"}, "notes_on_the_results": {"notes": ["Every transition is moved up by 0.50 eV, which makes the least direct gap 2.15 eV, as in HSE06. The band gap in HSE06 is 1.53 eV, and without phonons nothing is absorbed between the two.", "The transition across r²SCAN+rVV10's least direct gap, at Γ, is allowed: its Kane energy 2|p|²/m is 2.07 eV, as a mean over polarisations (3.1 across c and 0.02 along c). Several states lie at each end, and the Kane energy is summed over those at one end.", "Some polarisation reaches 1 per μm at 2.16 eV, and at 2.50 eV all of them do, a spread of 0.33 eV. By axis, it is first reached at 2.16 eV across c and 2.50 eV along c.", "Up to 9 eV, the mean ε₂, smoothed by 0.1 eV, has peaks of 7.7 at 2.9 eV, 9.1 at 4.2 eV, 6.6 at 5.1 eV and 7.7 at 6.7 eV.", "The mean index rises by 0.5035 from 656 to 486 nm, for an Abbe number of 4.5, which doesn't count, since the crystal absorbs at or near those wavelengths.", "Sunlight (AM1.5G) offers 27.9 mA/cm² above the band gap of 1.53 eV, of which a film 500 nm thick on a mirror, with no reflection at its front, absorbs 11.3 by direct transitions. With only the radiative loss of a perfect absorber with that gap, a film's efficiency would be 12.6%. With so indirect a gap a real film also absorbs with a phonon's help, as silicon does, and could be far more efficient.", "Spin–orbit coupling, which is left out, narrows the least direct gap by 0.32 eV, and may move the onsets by as much. The absorption at 589 nm could then be much stronger. A solar cell's efficiency could be far from this one."]}, "run_times": {"this_property": ["HSE06 single point with band energies (4 atoms, 100 k-points, bands at 2 k-points): 11 s on 16 vCPUs (AMD EPYC).", "r²SCAN+rVV10 single point with independent-particle optics (4 atoms, 196 k-points, 56 bands, k·p interpolation between the k-points): 42 s on 4 vCPUs (Intel Xeon).", "r²SCAN+rVV10 single point with independent-particle optics (4 atoms, 196 k-points, 1 k-point for the optics, 14 empty bands): 21 s on 4 vCPUs (Intel Xeon).", "Together these used 7.1 vCPU-minutes."]}}